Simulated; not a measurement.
{"material": "amorphous Hf₆₁Si₂₄Zr₁₅ oxynitride with 23% N", "nominal_atomic_percent": {"Hf": 21.83, "N": 14.77, "O": 49.44, "Si": 8.59, "Zr": 5.37}, "how_its_cells_were_made": "The learned potential PET-MAD-S 1.6 cooled 6 melts of about 97 atoms (starting temperature 4100 to 4400 K) at 91 to 97 K/ps, with its pressure corrected to DFT's, to 45% of their starting temperature, and then to 300 K in a few ps. VASP, in r²SCAN+rVV10 without spin, then relaxed each glass's atoms and volume at 0 K. Springs kept the hot anions from pairing. So fast a quench leaves more disorder than a real glass has, and the composition may really crystallise or unmix.", "cell": "Number 1 of 6. One cell's values scatter about the glass's.", "atoms_in_the_cell": {"Hf": 21, "N": 14, "O": 47, "Si": 8, "Zr": 5}, "structure": {"method": "A learned potential's quench, last relaxed in r²SCAN+rVV10 by our DFT code.", "cubic_cell_side_angstrom": 10.656, "positions_angstrom": {"Hf": [[7.25, 4.65, 8.63], [3.69, 10.43, 1.67], [5.8, 4.4, 3.78], [1.26, 7.34, 6.19], [0.56, 0.4, 2.13], [4.04, 6.08, 1.33], [9.82, 7.89, 8.74], [4.86, 3.18, 10.17], [0.15, 4.8, 10.08], [8.98, 5.61, 5.97], [1.81, 2.8, 7.57], [9.1, 8.25, 3.48], [5.71, 8.21, 2.63], [2.48, 2.94, 1.63], [6.89, 0.9, 8.32], [8.62, 9.52, 0.63], [1.94, 8.11, 10.14], [0.56, 5.23, 3.05], [7.92, 6.36, 1.01], [4.06, 6.36, 8.41], [3.0, 2.11, 4.54]], "N": [[2.86, 10.15, 10.17], [7.66, 8.28, 2.04], [5.35, 4.92, 5.72], [5.07, 2.47, 4.61], [4.95, 6.22, 3.3], [8.55, 4.97, 10.22], [6.83, 2.64, 9.89], [5.44, 10.3, 2.64], [1.21, 1.53, 0.47], [7.84, 4.61, 4.5], [2.51, 1.17, 2.82], [5.87, 8.49, 4.75], [4.26, 4.03, 1.32], [5.24, 4.88, 9.08]], "O": [[3.54, 10.25, 7.53], [8.07, 0.06, 9.76], [0.44, 7.97, 4.08], [1.94, 1.23, 6.07], [5.44, 10.56, 9.27], [1.34, 8.09, 8.31], [2.92, 6.36, 6.71], [8.52, 1.87, 5.46], [9.89, 2.9, 9.96], [5.37, 7.4, 7.2], [4.01, 8.21, 9.2], [10.35, 6.58, 7.25], [10.37, 1.06, 3.76], [8.98, 1.42, 7.89], [9.51, 6.41, 2.46], [1.96, 6.66, 2.31], [6.56, 10.39, 6.67], [3.99, 8.3, 1.47], [8.74, 9.01, 7.59], [3.42, 3.29, 6.49], [8.51, 3.9, 7.18], [2.95, 6.32, 10.22], [2.12, 3.76, 3.53], [10.03, 9.39, 2.09], [8.4, 7.78, 10.22], [0.27, 6.8, 10.3], [3.75, 10.63, 5.04], [3.24, 2.36, 9.1], [3.83, 1.54, 0.57], [1.9, 9.37, 2.33], [9.92, 3.73, 2.67], [1.16, 4.43, 1.09], [1.49, 9.32, 6.07], [7.76, 6.33, 7.55], [1.35, 4.41, 8.62], [0.2, 5.59, 5.0], [8.46, 7.45, 5.24], [2.85, 7.75, 4.49], [10.48, 9.48, 10.09], [9.36, 0.94, 1.01], [8.0, 2.14, 3.03], [8.12, 10.28, 4.12], [1.28, 1.09, 8.63], [5.95, 6.57, 0.89], [7.43, 4.31, 1.97], [5.96, 2.58, 7.33], [0.1, 2.97, 6.52]], "Si": [[2.42, 1.15, 9.99], [8.8, 1.08, 4.07], [9.26, 2.51, 6.74], [5.05, 3.3, 6.17], [4.06, 9.81, 8.99], [8.42, 3.76, 3.22], [2.62, 10.41, 6.22], [1.85, 8.02, 3.24]], "Zr": [[7.12, 8.33, 6.62], [4.56, 6.83, 5.28], [8.29, 2.88, 0.56], [5.77, 10.6, 4.63], [10.15, 0.9, 9.63]]}}, "density": {"method": "The volume that VASP's r²SCAN+rVV10 gave after the learned potential's quench.", "known_error": "It was 4% from the measured density (root mean square) in 45 oxide glasses and dense films.", "g_per_cm3": 7.38}, "thermal_conductivity": {"method": "Calculated by the harmonic theory of Allen and Feldman, in r²SCAN+rVV10 without spin, by our plane-wave PAW DFT code. That relaxed the cell's atoms again at its volume, to 0.003 eV/Å, and found its force constants by perturbation theory, at 500 eV and Γ. They were interpolated to 4×4×4 wavevectors, with the long-ranged forces of the Born charges. A mode's diffusivity sums its couplings to the others by the heat flux, and we gave that sum's delta function a Gaussian's standard deviation of 1.3 meV, which is four spacings of the lower half of the modes. The modes have Bose–Einstein statistics, and the structure is frozen at every temperature. Anharmonicity, the long free paths of sound waves, any electrons' heat and a film's interfaces are left out.", "known_error": "It usually reads low, and it failed its check on films. For about 55 bulk oxide glasses at room temperature, it gave a median 0.8 of the measured value, and 0.65 to 1.1 for eight in ten. About a quarter of those were measured as diffusivities, which we multiplied by our own heat capacities. For 19 oxide and nitride films the median was 0.8 too, but that range was 0.5 to 1.6, and it predicted the changes between one laboratory's films no better than assuming none. In–Zn and In–Ga–Zn oxides read 0.45 to 0.75, and no oxide of Hf or Zr could be checked. Other temperatures are nearly unchecked, and the cold values can be much lower still, as Si₃N₄'s was at 100 K.", "at_300_k_w_per_m_k": 0.735, "along_x_y_and_z_at_300_k_w_per_m_k": [0.704, 0.734, 0.768], "by_temperature_w_per_m_k": {"100 K": 0.363, "150 K": 0.498, "200 K": 0.602, "250 K": 0.679, "300 K": 0.735, "400 K": 0.808, "500 K": 0.85, "600 K": 0.875}}, "dielectric_response": {"method": "Perturbation theory in r²SCAN+rVV10 by our DFT code, on a shifted 2×2×2 mesh, with the ions' part from the harmonic modes at Γ. One soft mode can dominate that part in a cell.", "known_error": "These weren't themselves checked against measurements. In 356 oxide cells both constants were a median 2% above those of a method in VASP, whose static constant erred by about 25% against measured oxides. That one was 1.6 to 1.8 times too high for five of nine films with much La or Zr, and only 0.4 to 0.6 of the four highest measured constants, those of Nb₂O₅, SrTa₂O₆, LaLuO₃ and a bismuth borate.", "electronic_dielectric_constant": 4.52, "static_dielectric_constant": 19.0, "mean_born_charges_e": {"Hf": 4.83, "N": -2.97, "O": -2.39, "Si": 3.53, "Zr": 4.82}}, "run_times": ["r²SCAN+rVV10 relaxation, perturbation theory with a field and Allen–Feldman sums in our DFT code (95 atoms): 661 s on 16 vCPUs (Intel Xeon)."]}